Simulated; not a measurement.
{"formula": "LaRh2Ge2", "space_group": "P4/nmm", "property": "Bader charges", "method": {"name": "r²SCAN, with Bader's analysis of the density", "program": "our DFT code", "known_error": "In our tests on over 100 crystals, our DFT code's and VASP's mean charges of an element differed by 0.01 e in the median, and by about 0.3 e at most, in perchlorates, where our DFT code's match a calculation with all the electrons."}, "notes": ["Sites are numbered by element in the order of the structure's list, and are given only where an element's atoms differ by 0.05 e or more.", "A Bader charge is not an oxidation state: in a salt it's usually smaller, and in an alloy it also counts how the atoms share the space.", "Our own script averages the atoms' charges, and gives any maximum of the density on a bond between two like atoms of a non-metal or metalloid to those atoms.", "Electrons between the atoms, as in an electride, count as an atom's unless the density has a maximum there."], "caution": "The crystal's structure or ground state is in some doubt; see the notes after the results.", "values": {"mean_charges_e": {"La": 1.6, "Rh": -0.81, "Ge": 0.0}, "charges_of_unlike_sites_e": {"Rh1": -0.64, "Rh2": -0.97}, "mean_basin_volumes_Å3": {"La": 20.7, "Rh": 19.8, "Ge": 16.3}}, "structure": {"origin_choice": 2, "cell": {"a": 4.301, "c": 10.059}, "sites": [["La", "2c", 0.25, 0.25, 0.2565], ["Rh", "2a", 0.75, 0.25, 0], ["Rh", "2c", 0.25, 0.25, 0.6257], ["Ge", "2b", 0.75, 0.25, 0.5], ["Ge", "2c", 0.25, 0.25, 0.8726]], "relaxed_in": "r²SCAN", "starting_structure": "a calculated one from the Alexandria database"}, "ground_state": {"method": "r²SCAN", "program": "our DFT code", "energy_above_hull_meV_per_atom": 21, "magnetic_order": "none"}, "notes_on_the_results": {"notes": ["The remaining notes are on the crystal's structure and ground state.", "The crystal lies 21 meV per atom above another structure of this formula, one from the Materials Project in space group I4/mmm."]}, "run_times": {"this_property": ["Our DFT code, r²SCAN single point with Bader charges (10 atoms, 486 k-points): 19 s on 4 vCPUs (AMD EPYC)."]}}